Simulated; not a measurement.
{"formula": "Er3Al5O12", "space_group": "Ia-3d", "property": "relaxed structure and formation energy", "method": {"name": "r²SCAN", "program": "our DFT code", "known_error": "On compounds of trivalent lanthanides with 4f in the core in our tests, it missed measured volumes by 1.5% and five formation enthalpies by 0.1 eV per atom on average. Its competing phases and elements may have used any of our builds. Put on one zero, their energies agreed within 0.13 meV per atom in nine of ten, but about one magnetic run in fifty ended in another state."}, "notes": ["A learned potential took the relaxation's first steps, and DFT finished it. No distortion of lower symmetry was looked for, except any that an order of spins or orbitals brings, so the crystal may be unstable against one.", "The hull is built from a list of measured and predicted phases of these elements, in the same method. Most of those were relaxed by a learned potential and then loosely by DFT, which in a few left the potential's cell as it was.", "A label such as Al1 counts that element's sites, in the structure's order.", "The formation energy is relative to hcp Er (taken without spin, though weak 5d moments would lower that metal by about 20 meV per atom in r²SCAN with 4f frozen), fcc Al and O₂ molecules.", "Our list of phases has no other structure of this formula, so none was compared.", "Er is calculated as trivalent, with its 4f electrons held in the core, so their moment and levels are left out. Its PAW file is pslibrary's, regenerated with an added f projector that was set by agreement with VASP.", "Holding 4f in the core leaves false steps in formation energy from one lanthanide to the next. In our tests against measurement, and relative to La₂O₃, the sesquioxides in plain r²SCAN are bound too weakly by 0.4 eV for each Pr, 0.25 for Nd and 0.1 for Sm, and too strongly by up to 0.1 for Tb to Er and 0.2 for Tm. Gd's and Lu's, with 4f in the valence, are 0.15 and 0.2 too weak on that scale. The steps are smaller in alloys. The energy above the hull mostly cancels these steps. A frozen 4f shell overstates the lanthanides' contraction. In our r²SCAN tests against measured cells, insulators' volumes were typically 2% too large with Pr or Nd and 1 to 2% too small with Dy to Tm, against 0.5% too large with Y, La or Lu.", "The gap in r²SCAN is usually too narrow, but the 4f levels that are left out, above all Pr's and Tb's, can really lie inside a wide gap, and make the real one narrower still."], "values": {"formation_energy_eV_per_atom": -3.614, "energy_above_hull_meV_per_atom": 0, "band_gap_eV": 5.33, "gap_is_direct": true, "least_direct_gap_eV": 5.33, "density_g_per_cm3": 6.48, "volume_Å3_per_atom": 10.62, "magnetic_order_without_4f_moments": "none", "dimensions_of_bonding": 3, "is_polar": false, "nearest_neighbours_Å": {"Al–O": 1.76, "Er–O": 2.29}, "neighbours": {"Er": "8 O (4 at 2.29 and 4 at 2.41 Å)", "Al1": "6 O at 1.92 Å [AlO₆ octahedron, angles 86 to 94°]", "Al2": "4 O at 1.76 Å [AlO₄ tetrahedron, angles 100 to 114°]", "O": "2 Al at 1.76 and 1.92 Å (130° apart) and 2 Er at 2.29 and 2.41 Å"}, "shortest_distances_of_other_pairs_Å": {"Er–Al": 2.98, "Al–Al": 3.34, "Er–Er": 3.65}, "lowest_mixture_of_other_formulas": [{"formula": "ErAlO3", "space_group": "Pnma", "share_of_atoms": 0.75, "formation_energy_eV_per_atom": -3.689, "structure_is_from": "the Materials Project"}, {"formula": "Al2O3", "space_group": "R-3c", "share_of_atoms": 0.25, "formation_energy_eV_per_atom": -3.308, "structure_is_from": "the Materials Project"}], "energy_above_that_mixture_meV_per_atom": -20}, "measured": ["Measured at 295 K: a = 11.983 Å (Dobrzycki et al., Inorganic Chemistry, 2004; COD 4312132). The relaxed volume is 1.3% smaller. In the measured cell, the relaxed fractional coordinates put every atom within 0.01 Å of its measured place.", "Measured: density 6.36 g/cm³ (garnet).", "Measured: density 6.4 g/cm³ (garnet, from lattice constants).", "Measured: volume 10.78 Å³/atom (293 K, diffraction).", "Measured: volume 10.72 Å³/atom (102 K, diffraction)."], "structure": {"cell": {"a": 11.932}, "sites": [["Er", "24c", 0.125, 0, 0.25], ["Al", "16a", 0, 0, 0], ["Al", "24d", 0.375, 0, 0.25], ["O", "96h", 0.0301, 0.0517, 0.6493]], "relaxed_in": "r²SCAN", "before_relaxation": {"source": "a measured one from the Crystallography Open Database", "space_group": "Ia-3d", "cell": {"a": 11.983}, "sites": [["Er", "24c", 0.125, 0, 0.25], ["Al", "16a", 0, 0, 0], ["Al", "24d", 0.375, 0, 0.25], ["O", "96h", 0.0303, 0.051, 0.649]]}}, "notes_on_the_results": {"notes": ["Through its 8 O, Er shares edges with 4 Er and 6 Al, and corners with 4 Al. Through its 6 O, Al1 shares edges with 6 Er, and corners with 6 Al (Al–O–Al 130°). Through its 4 O, Al2 shares edges with 2 Er, and corners with 4 Er and 4 Al (Al–O–Al 130°).", "The relaxed crystal is itself among the listed phases, one from the Materials Project, and the Materials Project or the COD lists a sample in its space group.", "No moments survive from a start with parallel spins.", "The band gap is direct, at Γ."]}, "run_times": {"relaxation_and_ground_state": ["The learned potential PET-OMat, first guess at the structure, which DFT may not use (80 atoms): 11 s on 4 vCPUs (Intel Xeon).", "Our DFT code, r²SCAN single point, 2 runs (80 atoms): 38 s (3×3×3 k-mesh, spin-polarised) and 57 s (4×4×4 k-mesh) on 4 vCPUs.", "Our DFT code, r²SCAN relaxation (80 atoms, 3×3×3 k-mesh, 5 steps): 4 s on one H100 GPU.", "Our DFT code, r²SCAN single point with band energies, 3 runs (80 atoms, 3×3×3 k-mesh): from 10 s (bands at 2 k-points) to 16 s (bands at 8 k-points) on 16 vCPUs, summing to 40 s.", "Together these used 18 vCPU-minutes and 4 s of an H100."]}}